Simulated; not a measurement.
{"material": "amorphous SiO₂/largely crystalline HfO₂ with an oxide layer of 50% Ho and 50% Tl", "family": "dipole layers between amorphous silica and largely crystalline hafnia", "design": {"dopant": "Ho", "codopant": "Tl", "share": 50}, "added_cations_1e14_per_cm2": {"Ho": 3.63, "Tl": 3.63}, "method": "Learned potentials made this structure. NEP89 quenched the two films, and PET-MAD relaxed them, and then, with every mass set to 25 u, melted the middle of the stack at 5000 K, held it at 3200 K for 4.5 ps, cooled it to 1400 K in 9 ps and then to 100 K, and relaxed it. r²SCAN in our DFT code at 500 eV (PAW, Γ point, dipole correction) then relaxed it for up to 12 steps, towards 0.12 eV/Å. Atoms tagged 0 stayed where the potentials put them, and those tagged 2 moved as one body. The undoped stacks' and crystalline oxides' values were calculated beforehand in our DFT code, with the same PAW files. A threshold shift is the vacuum step of a blank, which is the same stack with a layer of HfO₂, less this stack's. The learned potential is poor for open 4f shells, so it melted Y in place of Ho, and only the DFT relaxation tells the two apart. There Ho is trivalent, with its 4f electrons held in the core, so their levels are left out of the gap.", "check_against_measurements": "This method missed its check: for six elements, differences between mean shifts were 0.32 V off, where 0.25 was allowed and predicting no change gives 0.44. That supports a large change's direction, and not its size. The other quantities are unchecked. No measured shift was compared for Ho. No measured shift was compared for Tl.", "limits": "There is no silicon channel, gate metal or fixed charge, and the layer was put at the interface by hand. The potentials have no explicit long-range electrostatics. PET-MAD's energies favour large dipoles more than r²SCAN's do, so it probably exaggerates differences between layers. The slab's free faces can set its gap. The melt's height is fixed by an assumed volume for each oxide, which the added thickness mostly repeats.", "note": "This is one small glass. Its step scatters from glass to glass by 0.6 to 1.2 V, depending on the layer, so only the mean of many is a prediction. A state's shares are as our DFT code divides it among the atoms, and another division would give other shares.", "caution": "Some of these results are doubtful; see the notes after them.", "zero_of_the_shifts": "The blank only adds HfO₂ to HfO₂, which should shift nothing, yet its vacuum step lies 0.26 ± 0.05 V from that of the stack with no layer, for an unknown cause. So the zero of these shifts is unsure by about that much, and those from the blank were mostly more negative than the measured ones.", "threshold_shift_of_all_cells_V": {"mean": -0.807, "standard_error": 0.076, "cells": 126, "mean_from_the_stack_with_no_layer": -0.536}, "r2SCAN": {"vacuum_step_hafnia_less_silica_eV": -0.837, "slab_gap_eV": 3.265, "highest_filled_state_shares": {"Si": 0.03, "O": 0.62, "Hf": 0.0, "Tl": 0.33, "Ho": 0.01}, "lowest_empty_state_shares": {"Si": 0.01, "O": 0.34, "Hf": 0.07, "Tl": 0.5, "Ho": 0.08}, "threshold_shift_V": -0.69, "largest_force_left_eV_per_angstrom": 0.201, "dopants": {"Ho": {"effective_coordination_number": 5.25, "oxygen_bond_angstrom": 2.25, "share_of_its_oxygens_on_Si": 0.55, "share_of_its_oxygens_on_Hf": 0.77}, "Tl": {"effective_coordination_number": 3.54, "oxygen_bond_angstrom": 2.646, "share_of_its_oxygens_on_Si": 0.71, "share_of_its_oxygens_on_Hf": 0.53}}, "Si_O_Si_bridges": 39, "oxygens_on_one_Si": 18, "O_O_bonds": 0}, "structure_from_the_learned_potentials": {"cell_angstrom": [10.5, 10.5, 29.0], "elements": "Si Si O O Si O Si O Si Si O O O O O O Si O O Si O O Si O O O O O Si O O O O Si O O Si Si O O Si O Si Si O O Si Si O O O O O O Si O O O O O O O Si O O Si O Si Si O O Si O O O Hf Hf O Hf Hf O Hf Hf O O O O O O Hf O O O O O O O O O Hf Hf O O O Hf Hf O O O Hf O O O O Hf O Hf O O Hf Hf O Hf Hf Hf Hf O O O O O Hf O Hf O O O O O Hf O O O Hf O O Tl O Tl O O O Tl Ho Ho Ho Tl Ho O O", "tags": "1010111100011110001000011011000000011001111000111010100111000110000100011122122211121221221112212221211211121222212111221211212111222211212111221111111111111111", "positions_angstrom": [[2.076, 4.222, 15.66], [3.743, 7.962, 6.121], [5.356, 1.954, 15.548], [6.683, 7.696, 8.016], [10.016, 10.348, 11.558], [1.25, 7.714, 9.515], [5.559, 5.119, 11.384], [2.704, 5.613, 9.201], [7.82, 4.75, 7.174], [2.595, 2.684, 7.451], [5.491, 1.182, 6.288], [6.105, 10.364, 10.661], [3.31, 1.525, 17.316], [6.694, 9.516, 13.071], [4.563, 5.34, 12.663], [7.615, 5.301, 8.693], [2.109, 6.927, 8.431], [10.08, 1.79, 8.287], [6.128, 6.422, 10.521], [6.416, 6.373, 8.901], [4.412, 10.348, 8.25], [3.906, 3.559, 7.77], [4.159, 0.345, 6.713], [8.521, 0.47, 11.614], [6.65, 4.149, 12.06], [9.396, 4.462, 7.011], [1.747, 1.384, 14.421], [4.099, 1.403, 10.443], [6.806, 7.455, 6.405], [1.114, 6.364, 7.299], [6.284, 1.548, 8.784], [2.072, 2.208, 8.887], [2.573, 7.153, 5.269], [4.028, 4.717, 8.891], [5.128, 5.672, 8.238], [2.677, 10.214, 11.939], [0.115, 8.82, 9.16], [6.64, 1.864, 7.219], [7.368, 5.939, 6.149], [2.212, 2.426, 12.057], [3.286, 1.18, 11.848], [3.659, 3.754, 15.791], [6.982, 0.22, 12.009], [9.496, 8.738, 6.476], [3.752, 9.564, 5.821], [1.523, 3.654, 6.777], [8.434, 0.749, 16.407], [0.806, 1.185, 9.19], [4.632, 4.25, 10.31], [0.493, 5.216, 5.081], [0.057, 9.802, 12.954], [6.892, 3.44, 6.942], [9.829, 9.099, 10.516], [9.544, 8.254, 8.038], [1.056, 6.641, 5.707], [0.344, 1.038, 10.737], [0.985, 10.133, 8.697], [4.236, 1.373, 13.172], [3.296, 7.754, 7.686], [2.926, 1.389, 6.56], [8.011, 1.134, 6.821], [10.236, 2.899, 13.298], [1.288, 2.655, 13.413], [10.473, 7.84, 5.524], [5.292, 7.533, 5.789], [9.605, 1.288, 6.793], [10.063, 10.273, 6.411], [5.186, 0.614, 9.535], [0.107, 3.94, 6.073], [7.954, 8.522, 5.934], [10.096, 2.412, 5.685], [4.376, 2.59, 16.707], [5.55, 2.49, 20.197], [8.453, 9.443, 20.132], [1.837, 4.105, 22.102], [8.557, 0.604, 23.484], [1.31, 1.144, 16.501], [4.556, 7.609, 21.908], [3.31, 0.606, 23.493], [5.971, 2.355, 22.383], [7.814, 5.712, 16.387], [1.648, 9.005, 18.24], [5.649, 0.157, 14.469], [9.808, 4.108, 21.897], [5.888, 0.539, 18.265], [9.807, 0.606, 21.901], [4.606, 2.359, 23.86], [5.673, 9.287, 20.253], [4.556, 0.609, 21.905], [0.724, 5.856, 22.383], [1.945, 4.11, 14.014], [5.288, 3.368, 17.84], [8.458, 5.972, 19.923], [9.805, 7.607, 21.898], [1.836, 7.608, 22.103], [9.917, 0.702, 15.861], [9.854, 2.358, 23.857], [7.414, 9.357, 23.907], [7.414, 5.852, 23.912], [7.027, 9.366, 18.728], [5.971, 9.356, 22.385], [2.81, 3.974, 18.644], [7.325, 10.285, 15.711], [2.164, 2.356, 23.919], [9.618, 7.654, 19.81], [9.845, 0.644, 19.808], [0.483, 5.814, 20.286], [2.165, 9.356, 23.918], [0.501, 9.297, 20.201], [3.309, 7.606, 23.495], [7.086, 0.606, 22.092], [4.556, 4.113, 21.908], [1.836, 0.606, 22.105], [2.997, 7.361, 18.042], [0.724, 2.355, 22.387], [7.92, 2.302, 16.545], [7.239, 6.139, 18.244], [7.888, 4.111, 18.418], [9.856, 9.352, 23.858], [8.56, 7.602, 23.484], [9.505, 4.102, 19.845], [7.413, 2.353, 23.906], [7.002, 2.261, 18.533], [4.318, 7.602, 19.661], [0.723, 9.355, 22.386], [1.72, 5.683, 18.557], [7.086, 4.106, 22.093], [5.731, 5.769, 19.852], [3.204, 5.958, 20.118], [4.193, 9.427, 14.706], [7.083, 7.604, 22.1], [3.309, 4.106, 23.494], [9.855, 5.853, 23.855], [8.559, 4.103, 23.482], [10.465, 4.516, 18.165], [0.384, 2.382, 20.299], [4.606, 5.856, 23.869], [8.411, 2.195, 19.942], [2.163, 5.856, 23.914], [4.38, 4.263, 19.77], [0.426, 7.462, 18.261], [8.304, 7.848, 18.174], [4.608, 9.358, 23.864], [5.969, 5.853, 22.391], [1.807, 9.653, 16.295], [0.78, 0.469, 18.329], [9.018, 3.405, 11.243], [3.15, 9.332, 19.552], [2.361, 6.133, 12.402], [0.97, 3.154, 16.203], [1.808, 5.623, 16.35], [6.646, 1.494, 12.996], [8.61, 8.342, 14.305], [2.086, 9.777, 13.937], [9.209, 4.125, 16.451], [5.311, 3.238, 13.58], [4.329, 7.11, 15.841], [4.244, 0.644, 19.655], [5.77, 7.723, 18.158], [8.442, 0.394, 18.045]]}, "structure_after_r2SCAN": {"cell_angstrom": [10.5, 10.5, 29.0], "elements": "Si Si O O Si O Si O Si Si O O O O O O Si O O Si O O Si O O O O O Si O O O O Si O O Si Si O O Si O Si Si O O Si Si O O O O O O Si O O O O O O O Si O O Si O Si Si O O Si O O O Hf Hf O Hf Hf O Hf Hf O O O O O O Hf O O O O O O O O O Hf Hf O O O Hf Hf O O O Hf O O O O Hf O Hf O O Hf Hf O Hf Hf Hf Hf O O O O O Hf O Hf O O O O O Hf O O O Hf O O Tl O Tl O O O Tl Ho Ho Ho Tl Ho O O", "tags": "1010111100011110001000011011000000011001111000111010100111000110000100011122122211121221221112212221211211121222212111221211212111222211212111221111111111111111", "positions_angstrom": [[1.757, 4.728, 15.2], [3.743, 7.962, 6.121], [4.995, 2.307, 15.217], [6.683, 7.696, 8.016], [9.931, 10.428, 11.553], [1.244, 7.725, 9.51], [5.454, 5.301, 11.394], [2.705, 5.616, 9.194], [7.82, 4.75, 7.174], [2.595, 2.684, 7.451], [5.491, 1.182, 6.288], [6.035, 10.252, 10.607], [2.973, 2.06, 17.038], [6.535, 9.628, 13.133], [4.305, 5.596, 12.492], [7.615, 5.301, 8.693], [2.109, 6.927, 8.431], [10.08, 1.79, 8.287], [6.121, 6.518, 10.5], [6.416, 6.373, 8.901], [4.412, 10.348, 8.25], [3.906, 3.559, 7.77], [4.159, 0.345, 6.713], [8.393, 0.452, 11.638], [6.44, 4.352, 12.23], [9.396, 4.462, 7.011], [1.52, 1.888, 14.062], [4.191, 1.518, 10.365], [6.806, 7.455, 6.405], [1.114, 6.364, 7.299], [6.284, 1.548, 8.784], [2.072, 2.208, 8.887], [2.573, 7.153, 5.269], [4.028, 4.717, 8.891], [5.128, 5.672, 8.238], [2.376, 10.425, 11.534], [0.101, 8.838, 9.179], [6.64, 1.864, 7.219], [7.368, 5.939, 6.149], [2.386, 2.754, 11.812], [3.164, 1.29, 11.586], [3.291, 4.107, 15.332], [6.837, 0.223, 11.972], [9.496, 8.738, 6.476], [3.752, 9.564, 5.821], [1.523, 3.654, 6.777], [8.118, 1.382, 16.088], [0.785, 1.199, 9.206], [4.673, 4.29, 10.309], [0.493, 5.216, 5.081], [0.033, 9.981, 12.952], [6.892, 3.44, 6.942], [9.822, 9.138, 10.535], [9.544, 8.254, 8.038], [1.056, 6.641, 5.707], [0.192, 1.143, 10.705], [0.969, 10.149, 8.717], [3.903, 1.213, 13.059], [3.296, 7.754, 7.686], [2.926, 1.389, 6.56], [8.011, 1.134, 6.821], [10.167, 3.228, 12.558], [1.172, 3.076, 12.939], [10.473, 7.84, 5.524], [5.292, 7.533, 5.789], [9.605, 1.288, 6.793], [10.063, 10.273, 6.411], [5.199, 0.596, 9.503], [0.107, 3.94, 6.073], [7.954, 8.522, 5.934], [10.096, 2.412, 5.685], [4.053, 3.054, 16.346], [5.243, 3.15, 19.777], [8.142, 10.086, 19.693], [1.522, 4.77, 21.664], [8.242, 1.269, 23.046], [0.951, 1.743, 16.087], [4.24, 8.275, 21.47], [2.995, 1.271, 23.055], [5.656, 3.021, 21.945], [7.591, 6.416, 15.961], [1.368, 9.652, 17.85], [5.416, 0.351, 14.34], [9.492, 4.774, 21.46], [5.594, 1.222, 17.872], [9.491, 1.272, 21.464], [4.291, 3.025, 23.422], [5.368, 9.955, 19.8], [4.241, 1.275, 21.468], [0.408, 6.521, 21.946], [1.662, 4.581, 13.553], [4.952, 3.951, 17.393], [8.145, 6.646, 19.476], [9.49, 8.273, 21.461], [1.521, 8.273, 21.666], [9.566, 1.291, 15.464], [9.539, 3.024, 23.42], [7.099, 10.022, 23.47], [7.098, 6.517, 23.475], [6.738, 10.038, 18.261], [5.656, 10.021, 21.948], [2.486, 4.623, 18.195], [7.026, 10.739, 15.689], [1.848, 3.022, 23.481], [9.316, 8.327, 19.368], [9.538, 1.322, 19.395], [0.177, 6.463, 19.837], [1.849, 10.022, 23.48], [0.198, 9.951, 19.776], [2.993, 8.272, 23.057], [6.77, 1.271, 21.654], [4.241, 4.779, 21.47], [1.521, 1.272, 21.667], [2.7, 7.995, 17.606], [0.408, 3.021, 21.949], [7.571, 2.918, 16.11], [6.951, 6.816, 17.811], [7.588, 4.769, 17.955], [9.54, 10.018, 23.42], [8.244, 8.268, 23.047], [9.21, 4.773, 19.41], [7.097, 3.019, 23.469], [6.687, 2.943, 18.171], [4.021, 8.247, 19.211], [0.407, 10.021, 21.949], [1.421, 6.328, 18.101], [6.771, 4.772, 21.655], [5.412, 6.4, 19.354], [2.897, 6.604, 19.684], [4.015, 9.562, 14.667], [6.767, 8.269, 21.662], [2.993, 4.771, 23.056], [9.54, 6.519, 23.417], [8.244, 4.769, 23.045], [10.15, 5.181, 17.705], [0.081, 3.059, 19.851], [4.29, 6.522, 23.432], [8.099, 2.91, 19.579], [1.848, 6.522, 23.476], [4.047, 4.909, 19.329], [0.128, 8.122, 17.817], [8.031, 8.524, 17.711], [4.292, 10.024, 23.426], [5.654, 6.519, 21.953], [1.506, 10.284, 15.915], [0.438, 1.1, 17.913], [8.495, 3.277, 10.897], [2.855, 9.962, 19.154], [2.308, 6.823, 12.336], [0.567, 3.748, 15.736], [1.594, 6.165, 15.857], [6.307, 1.581, 12.733], [8.695, 8.658, 14.739], [2.07, 10.235, 13.737], [8.851, 4.732, 16.055], [4.79, 3.342, 13.239], [4.232, 7.305, 15.513], [3.967, 1.258, 19.248], [5.492, 8.396, 17.724], [8.169, 1.154, 17.733]]}, "notes_on_the_results": {"known_limit": "Where our DFT code holds a lanthanide's 4f shell in the core, it uses pslibrary's PAW files with an added f projector. That projector was set by agreement with VASP, so a repeat in VASP isn't wholly independent. "}, "run_times": ["melt and quench of 2 cells with the learned potential PET-MAD, 64 runs (160 atoms): 2,707 to 10,926 s each on 4 vCPUs (AMD EPYC, Intel Xeon).", "r²SCAN relaxation in our DFT code, 126 runs (160 atoms): 123 to 1,698 s each on 16 vCPUs (AMD EPYC, Intel Xeon).", "HSE06 single point in our DFT code, 4 runs (160 atoms): 469 to 783 s each on 16 vCPUs (AMD EPYC, Intel Xeon)."]}